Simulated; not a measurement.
{"formula": "PaAgSbN", "space_group": "P4/nmm", "property": "Mössbauer parameters", "of": {"nucleus": "121Sb"}, "method": {"name": "r²SCAN", "program": "dft", "known_error": "In our tests its isomer shifts missed 16 measured ones by 0.5 mm/s on average, and its quadrupole couplings missed 83 measured ones of various elements, three of them Sb's, by 10% in the median."}, "notes": ["The parameters are for atoms at rest. Velocities are for the γ ray of 37.13 keV. The coupling is eQVzz, for the ground level's tabulated quadrupole moment Q of −543 mb (Stone, IAEA, INDC(NDS)-0833, 2021).", "The isomer shift is against InSb, from the density at the nucleus by a straight line that is fitted to the measured shifts of 16 sites. In our tests that line put InSb itself at +0.47 mm/s, and not at zero. How well it ranks similar crystals hasn't been tested.", "Spin–orbit coupling is left out, which can move the gradients at and beside Pa and Sb. In our tests it moved some heavy elements' by next to nothing, and Bi's in Bi₂Se₃ by over half.", "The remaining notes are on the crystal's structure and ground state.", "Few compounds of Pa have been made, so a missing competing phase is likelier than usual.", "DFT can miss strong correlation in the 5f bands of protactinium, so the real states at the Fermi level may be quite different."], "caution": "The crystal's structure or ground state is in some doubt; see the notes after the results.", "structure": {"origin_choice": 2, "cell": {"a": 4.01, "c": 9.731}, "sites": [["Pa", "2c", 0.25, 0.25, 0.3811], ["Ag", "2a", 0.75, 0.25, 0], ["Sb", "2c", 0.25, 0.25, 0.7885], ["N", "2b", 0.75, 0.25, 0.5]], "relaxed_in": "r²SCAN", "starting_structure": "a calculated one from the Alexandria database"}, "values": {"sites": {"Sb": {"isomer_shift_mm_per_s": 0.93, "quadrupole_coupling_mm_per_s": -5.34, "Vzz_1e21_V_per_m2": 12.2, "asymmetry": 0, "Vzz_axis": "along c"}}}, "ground_state": {"method": "r²SCAN", "program": "dft", "energy_above_hull_meV_per_atom": 0, "magnetic_order": "none"}, "notes_on_the_results": {"notes": ["By Löwdin's projections, Sb's valence shell holds 1.55 s and 3.79 p electrons, of which the p orbital along the axis of Vzz holds 1.24 electrons, and the two across it 1.27 each on average. These counts move charge from anions to cations, so they compare only between sites with like neighbours, and to about 0.03 electron. In our tests an imbalance of under 0.2 electron followed the gradient poorly. In a few test crystals an s electron was worth about −19 mm/s of shift, and a p electron +1.", "The remaining notes are on the crystal's structure and ground state.", "The ground state's bands, in r²SCAN, touch or overlap only slightly, and that functional can close a real gap.", "Spin–orbit coupling takes the ground state's density of states at the Fermi level from 0.09 to 0.06 per eV per atom."]}, "run_times": {"this_property": ["r²SCAN single point with electric field gradients (8 atoms, 2,400 k-points): 46 s on 16 vCPUs (Intel Xeon).", "r²SCAN single point with electric field gradients (8 atoms, 1,210 k-points): 68 s on 4 vCPUs (Intel Xeon).", "r²SCAN single point (8 atoms, 576 k-points): 46 s on 4 vCPUs (Intel Xeon).", "Together these used 20 vCPU-minutes."]}}